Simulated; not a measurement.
{"formula": "La6FeGa2", "space_group": "P-62m", "property": "magnetic ground state among collinear orders", "method": {"name": "r²SCAN", "program": "dft", "known_error": "On metals of V to Ni other than oxides and halides in our tests, it told rightly whether a magnet has a net moment or is an antiferromagnet in 82 of 96, made strong magnets' net moments 14% too large on average, and gave moments to 13 of 22 that have no magnetic order. Its competing phases and elements may have used any of our builds. Put on one zero, their energies agreed within 0.13 meV per atom in nine of ten, but about one magnetic run in fifty ended in another state."}, "notes": ["The moments are spins alone, and a site's is that within a sphere whose radius is about 0.4 of its atom's shortest bond.", "A label such as La1 counts that element's sites, in the structure's order.", "r²SCAN puts the magnetic metals Cr, Fe and Co too low in energy beside many of their compounds, so one that has been made can seem unstable, most of all where that element is among its competing phases.", "Plain r²SCAN's moments in the antiferromagnetic metals that we tested were about right where the measured ones are large, but 1 to 2 μB too high where those are about 2 μB or less. Plain r²SCAN also gives moments, small or large, to many metals that have no magnetic order."], "caution": "Some of these results are doubtful; see the notes after them.", "structure": {"cell": {"a": 8.126, "c": 4.64}, "sites": [["La", "3f", 0.42, 0, 0], ["La", "3g", 0.7625, 0, 0.5], ["Fe", "1a", 0, 0, 0], ["Ga", "2d", "1/3", "2/3", 0.5]], "relaxed_in": "r²SCAN", "starting_structure": "a calculated one from the Alexandria database"}, "values": {"magnetic_order": "antiferromagnetic", "kind_of_order_is_decided_in_this_method": true, "net_moment_μB_per_formula_unit": 0.0, "site_moments_μB": {"La1": [0.17, -0.17, 0.11, -0.11], "Fe": [2.66, -2.66]}, "list_of_orders": [{"order": "the ground state's order (spins opposed in all of the Fe–Fe pairs at 4.67 Å and 2/3 at 8.13 Å)", "energy_meV_per_magnetic_atom": -162}, {"order": "spins opposed in all of the Fe–Fe pairs at 4.67 Å and none at 8.13 Å", "energy_meV_per_magnetic_atom": -87}, {"order": "spins opposed in none of the Fe–Fe pairs at 4.67 Å and 2/3 at 8.13 Å", "energy_meV_per_magnetic_atom": -35}, {"order": "parallel spins", "energy_meV_per_magnetic_atom": 0}]}, "ground_state": {"method": "r²SCAN", "program": "dft", "energy_above_hull_meV_per_atom": 56}, "notes_on_the_results": {"notes": ["By their coarse meshes of k-points, the list's energies can be several meV off.", "The crystal's relaxation moved far from the starting structure.", "Spins are opposed in all of the Fe–Fe pairs at 4.64 Å. The spins form alternating (101) layers, 3.9 Å apart.", "This is the lowest state found from nine collinear starts. The list's distances and energies, per Fe, are from rougher runs with fewer k-points, on the structure relaxed from parallel spins. With the two compared states relaxed and with the full k-points, this state lies 190 meV per Fe below parallel spins. The list leaves out the state without moments, which lies at +655.", "By our own fit to the orders' energies, the couplings compete. So a non-collinear order, which this search leaves out, is likely to be lower.", "In its magnetic order, a distortion shifts atoms by up to 0.02 Å, which is averaged out in the structure that is given."]}}